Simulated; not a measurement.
{"title": "HF splitting its H–F bond over AlCl and O, with H₂O as the proton's relay, on chlorinated α-Al₂O₃(0001), with 5.1 terminal Cl and 5.1 bridging OH per nm²", "sort": "a cation's further halogenation", "process": "chemical etching, by neutral molecules or atoms in a vacuum, with no ions, light or solvent", "equation": "*AlCl + *O + HF(g) + H₂O(g) → *AlCl–F + *O–H + H₂O(g)", "notation": "A star marks an atom that is bound to the rest of the solid, a dot a dangling bond, and (g) one molecule or atom in the gas. A cation is written with every halogen that touches it, shared ones included, and without its other anions, so that isn't its valence.", "surface": "chlorinated α-Al₂O₃(0001), with 5.1 terminal Cl and 5.1 bridging OH per nm².", "molecules": ["HF, hydrogen fluoride", "H₂O, water"], "series": [{"series": "A molecule parts over two of the surface's atoms (the etchant: HF; the surface: chlorinated α-Al₂O₃(0001), with 5.1 terminal Cl and 5.1 bridging OH per nm²; the site: 1; the cation's halogens: Cl; the atoms to which its halves are drawn: Al and O)", "what_changes": "the proton's relay", "here": "H₂O"}, {"series": "A molecule parts over two of the surface's atoms (the etchant: HF; the proton's relay: H₂O; the cation's halogens: Cl; the atoms to which its halves are drawn: a cation and O)", "what_changes": "the surface and its site", "here": "chlorinated α-Al₂O₃(0001), with 5.1 terminal Cl and 5.1 bridging OH per nm²; site 1, Al and O"}], "method": {"slab": "The slab was cut from the bulk crystal, with 4 Al–O₃–Al layers, of which the lowest is held. One HCl was split at each outer Al. Its back has the same ending, which is held too. For this record DFT relaxed all but the 49 held atoms of the slab's 168 (Al₅₆H₁₄O₈₄Cl₁₄), in a periodic cell of 12.58 by 12.58 Å at 120° (1.37 nm²) that is 27.5 Å high. The cell's sides and the held atoms' places were set beforehand, with our DFT code, another plane-wave PAW code.", "dft": "Plane-wave PAW DFT in VASP 6.6.1, with a cutoff of 500 eV, the Γ point alone, Gaussian smearing of 0.01 eV and a dipole correction. Each gas is one molecule in a box, at the same cutoff. The PAW datasets are VASP's Al, Cl_h, F_GW_new, H_GW and O_GW_new, whose projectors are applied in real space on slabs. Structures were converged on r²SCAN+rVV10's own forces, to 0.03 eV/Å unless a doubt says otherwise, by our optimiser, in which a learned potential only chooses the next point. Each energy is then a single point from a fresh start, with its total moment held at a whole number. Where a closed shell on a slab had orbitals that polarise easily, or a narrow gap, a start with opposed moments was tried too, and a triplet if that won, if the gap was narrow or, in r²SCAN+rVV10, if one atom had filled and empty levels close together. A molecule with a small gap was tried at other total moments. Other methods began from r²SCAN+rVV10's moments, and on a slab kept an open shell's total. The lowest state is given, and that search can miss a lower one. The values in HSE06-D3(BJ), rev-vdW-DF2 and RPBE are such single points on r²SCAN+rVV10's structures, and not those methods' own minima or saddles. RPBE has no dispersion term, so can put a state that dispersion binds, as it does a large adsorbed molecule, far too high. Short launches in RPBE start each run, seed its spins, and print the charges of r²SCAN+rVV10's orbitals, which they then hold still. Their energies and forces, of which VASP can warn, aren't used. HSE06's exact exchange is on VASP's coarser grid (PRECFOCK = Fast), which by an estimate puts about 1% of such cases off by 0.02 to 0.05 eV, or over 10% of a small value.", "search": "Paths were searched with the potential PET-MAD (PET-MAD-S 1.6, learned from r²SCAN without spin), with D3(BJ) added. From 2 choices of reacting atoms it relaxed 166 poses with the bonds half made, tried to climb from 17 of them to saddles, and drove the bonds from 16 other starts, and found 20 paths, repeats included. 9 of the lowest paths were then tried in DFT. The record gives one that runs downhill from the gas if there is one, and otherwise the lowest, preferring those without side reactions. Each saddle has a negative curvature in DFT, and was followed down on both sides. A lower path, or another reaction altogether, may exist. Any barrier between the gas and the path's start wasn't searched for in DFT. Beside those counts, a second search from 25 new starts, with another learned potential, offered DFT two further paths. The lowest product was also sought by a second search, from new starts.", "zero_point_terms": "They are harmonic, from the vibrations of 13 atoms at and around the reacting bonds, with all the others held. DFT's are from central differences of 0.03 Å, which soften the turning of an X–H, so that a free H₂'s or HF's reads up to about 200i cm⁻¹. "}, "known_errors": ["This sort of step hasn't been checked against measurements. Where 17 saddles from the same search were set against experiments, mostly for small molecules on silicon and metals, r²SCAN+rVV10's energy from the gas was off by 0.38 eV on average (70% of their mean size), and too low in 16. These checks, and any counts of repeated searches, are from calculations in our DFT code, another code. The quickest 26 of 28 steps that were searched afresh in both codes had the same sort of outcome, though in one a search found only a part of the path. Their r²SCAN+rVV10 barriers and other energies differed by a mean 0.018 eV (under 2%), and by at most 0.05 eV but for two reaction energies (0.13 and 0.28 eV), whose searches probably found different products. The other 2 weren't compared.", "In a random 44 steps with a whole barrier, a harder search from another seed moved that by a mean 0.04 eV (3%), and lowered no highest saddle by over 0.05 eV, but in two it found only a barrier 0.3 or 0.5 eV (5 or 48%) higher. Of eight with a partial or stray path, it lowered one by 1.05 eV (75% of those barriers' mean). Of 11 with no barrier, it gave a saddle in one. ", "Energies are electronic ones, extrapolated to no smearing, with no zero-point, thermal or entropy terms and no spin–orbit coupling. They hold for this slab and coverage, and the slab's size wasn't varied for this case."], "doubts": ["Some of these results are doubtful; see the notes after them."], "reacting_bonds": {"mechanism_searched": "The molecule's F goes to Al. Its H goes to O. The proton goes by way of H₂O, which takes it and gives up one of its own.", "site_and_mechanism": "over two bonded atoms", "bonds_to_form": ["Al148–F169", "O171–H170", "O135–H172"], "bonds_to_break": ["F169–H170", "O171–H172"], "bonds_free_to_break_or_stay": ["Al148–O135"]}, "outcome": "One saddle was found on the path. The step's largest rise is from the path's start to the products apart.", "values": [{"definition": "The energy of the saddle less that of the path's start.", "eV": {"r²SCAN+rVV10": 0.62, "HSE06-D3(BJ)": 0.67, "rev-vdW-DF2": 0.64, "RPBE": 0.82}, "agreement": "The slab's 3 methods with dispersion span 0.05 eV, or 8% of r²SCAN+rVV10's value.", "zero_point_term_to_add_eV": {"r²SCAN+rVV10": -0.03}}, {"definition": "The energy of the saddle less that of the reactants apart. It's negative where the saddle lies below the gas's level.", "eV": {"r²SCAN+rVV10": -1.16, "HSE06-D3(BJ)": -0.86, "rev-vdW-DF2": -0.97, "RPBE": 0.18}, "agreement": "The slab's 3 methods with dispersion agree on the sign, and span 0.30 eV, or 26% of r²SCAN+rVV10's value. RPBE, without dispersion, has the opposite sign to r²SCAN+rVV10.", "zero_point_term_to_add_eV": {"r²SCAN+rVV10": 0.17}}, {"definition": "The energy of the saddle less that of the path's end.", "eV": {"r²SCAN+rVV10": 0.56, "HSE06-D3(BJ)": 0.6, "rev-vdW-DF2": 0.56, "RPBE": 0.54}, "agreement": "The slab's 3 methods with dispersion span 0.04 eV, or 7% of r²SCAN+rVV10's value.", "zero_point_term_to_add_eV": {"r²SCAN+rVV10": -0.05}}, {"definition": "Each method's own largest rise from one state to a later one, between the reactants and the products, among the states that it calculated. In r²SCAN+rVV10 it's from the path's start to the products apart.", "eV": {"r²SCAN+rVV10": 1.15, "HSE06-D3(BJ)": 1.09, "rev-vdW-DF2": 1.07, "RPBE": 0.82}, "agreement": "The slab's 3 methods with dispersion span 0.08 eV, or 7% of r²SCAN+rVV10's value.", "zero_point_term_to_add_eV": {"r²SCAN+rVV10": -0.08}}, {"definition": "The energy of the adsorbed complex less that of the reactants apart. It's negative where the gas binds, before it reacts. Only places near the reacting sites were searched.", "eV": {"r²SCAN+rVV10": -1.38, "HSE06-D3(BJ)": -1.2, "rev-vdW-DF2": -1.24, "RPBE": -0.33}, "agreement": "The slab's 3 methods with dispersion agree on the sign, and span 0.18 eV, or 13% of r²SCAN+rVV10's value. RPBE, without dispersion, has the same sign as r²SCAN+rVV10.", "zero_point_term_to_add_eV": {"r²SCAN+rVV10": 0.19}}, {"definition": "The energy of the products apart less that of the reactants apart. It's negative where the step releases energy. The surface after was relaxed from this path's end, and may not be in its lowest form.", "eV": {"r²SCAN+rVV10": -0.63, "HSE06-D3(BJ)": -0.44, "rev-vdW-DF2": -0.54, "RPBE": 0.02}, "agreement": "The slab's 3 methods with dispersion agree on the sign, and span 0.19 eV, or 30% of r²SCAN+rVV10's value.", "zero_point_term_to_add_eV": {"r²SCAN+rVV10": 0.12}}, {"definition": "The same equation's energy, to the lowest product found, which another step's search on this surface had reached, and DFT relaxed again here. No path to that product was calculated. This case's series take this value. Its route or site: over two bonded atoms. In it O133 is bonded to H172, Al125, Al148 and Al116; Al148 is bonded to O135, F169, O133, O143 and Cl166; F169 is bonded to Al148; H172 is bonded to O133.", "eV": {"r²SCAN+rVV10": -0.75, "HSE06-D3(BJ)": -0.56, "rev-vdW-DF2": -0.66, "RPBE": -0.1}, "agreement": "The slab's 3 methods with dispersion agree on the sign, and span 0.19 eV, or 25% of r²SCAN+rVV10's value. RPBE, without dispersion, has the same sign as r²SCAN+rVV10."}, {"definition": "The energy of the path's end less that of the reactants apart.", "eV": {"r²SCAN+rVV10": -1.73, "HSE06-D3(BJ)": -1.45, "rev-vdW-DF2": -1.53, "RPBE": -0.37}, "agreement": "The slab's 3 methods with dispersion agree on the sign, and span 0.28 eV, or 16% of r²SCAN+rVV10's value. RPBE, without dispersion, has the same sign as r²SCAN+rVV10.", "zero_point_term_to_add_eV": {"r²SCAN+rVV10": 0.22}}, {"definition": "The energy of the products apart less that of the path's end. It includes the surface's relaxation afterwards, and no barrier to it was searched for.", "eV": {"r²SCAN+rVV10": 1.1, "HSE06-D3(BJ)": 1.01, "rev-vdW-DF2": 0.99, "RPBE": 0.38}, "agreement": "The slab's 3 methods with dispersion agree on the sign, and span 0.11 eV, or 10% of r²SCAN+rVV10's value. RPBE, without dispersion, has the same sign as r²SCAN+rVV10.", "zero_point_term_to_add_eV": {"r²SCAN+rVV10": -0.1}}], "notes": ["No rate is given, since the barrier or the vibrations that were calculated don't support one."], "states": {"about": "All of these are r²SCAN+rVV10's, unless a key names another method. An atom's number is its place in the cell, and a bonded neighbour is any atom within about 1.3 times the sum of the covalent radii, which at a saddle can be a mere contact. Energies count from the surface before the step, with any arriving gas far away. An imaginary wavenumber is from DFT's curvature along a direction that the optimiser's model gave, so its size is roughly a lower limit. Stiff vibrations are the harmonic ones above 1300 cm⁻¹, of the atoms around the reacting bonds alone. A slab's gap and edges are those of the whole thin slab at its k-points, surface states and underside included, so they aren't the material's own. Where a molecule has no bound empty level, its LUMO is a state of its box. The dipole is the whole cell's, and is positive where its positive end is on top. Bader's charges are from VASP's smooth valence density, in basins that critic2 found, and in tests lay up to 0.23 e from those of our DFT code (about 6% of Si's, and 10% of H's). ", "in_order": [{"state": "the surface before the step", "is": "a minimum", "lengths_Å": {"Al148–O135": 1.74}, "stiff_vibrations_per_cm": [3599], "bonded_neighbours_Å": {"O135": "Al148 1.74, Al120 1.78, Al113 1.88", "Al148": "O135 1.74, O133 1.75, O143 1.84, Cl166 2.09"}, "bader_charges_e": {"O135": -1.65, "Al148": 2.46}, "gap_eV": {"r²SCAN+rVV10": 5.96, "HSE06-D3(BJ)": 6.88}, "band_edges_from_the_vacuum_eV": {"r²SCAN+rVV10": {"highest_filled": -8.77, "lowest_empty": -2.81}, "HSE06-D3(BJ)": {"highest_filled": -9.46, "lowest_empty": -2.58}}, "dipole_e_Å": -0.01}, {"state": "the first arriving gas", "is": "a molecule of HF", "lengths_Å": {"F169–H170": 0.92}, "stiff_vibrations_per_cm": [4055], "bonded_neighbours_Å": {"F169": "H170 0.92", "H170": "F169 0.92"}, "bader_charges_e": {"F169": -0.77, "H170": 0.77}, "homo_lumo_gap_eV": {"r²SCAN+rVV10": 9.72, "HSE06-D3(BJ)": 10.73}}, {"state": "the second arriving gas", "is": "a molecule of H₂O", "lengths_Å": {"O171–H172": 0.96}, "stiff_vibrations_per_cm": [1629, 3778, 3882], "bonded_neighbours_Å": {"O171": "H172 0.96, H173 0.96", "H172": "O171 0.96"}, "bader_charges_e": {"O171": -1.25, "H172": 0.62}, "homo_lumo_gap_eV": {"r²SCAN+rVV10": 7.19, "HSE06-D3(BJ)": 7.95}}, {"state": "the adsorbed complex", "is": "a minimum off the path, the lowest that was found with the gas whole, which may lie at another site", "energy_eV": -1.38, "lengths_Å": {"O171–H170": 2.71, "F169–H170": 0.95, "O171–H172": 1.0, "O171–Al148": 2.05, "O171–H157": 1.6}, "stiff_vibrations_per_cm": [1641, 3177, 3477, 3539, 3560], "bonded_neighbours_Å": {"Al148": "O133 1.76, O135 1.77, O143 1.94, O171 2.05, Cl166 2.24", "H157": "O145 1.00", "F169": "H170 0.95", "H170": "F169 0.95", "O171": "H173 0.98, H172 1.00, Al148 2.05", "H172": "O171 1.00"}, "bader_charges_e": {"Al148": 2.49, "H157": 0.68, "F169": -0.78, "H170": 0.77, "O171": -1.41, "H172": 0.72, "sum over the atoms from the gas": -0.01}, "gap_eV": {"r²SCAN+rVV10": 5.9, "HSE06-D3(BJ)": 6.82}, "dipole_e_Å": 0.35, "other_bonds_since_the_reactants": "Al148–O171 formed"}, {"state": "the path's start", "is": "a minimum", "energy_eV": -1.78, "lengths_Å": {"Al148–F169": 1.86, "O171–H170": 1.0, "O135–H172": 3.32, "F169–H170": 2.89, "O171–H172": 1.04, "Al148–O135": 1.77}, "stiff_vibrations_per_cm": [1612, 1690, 2510, 3133, 3343, 3540], "bonded_neighbours_Å": {"O135": "Al148 1.77, Al120 1.79, Al113 1.89", "Al148": "O135 1.77, O133 1.77, O143 1.98, F169 1.86, Cl166 2.25", "F169": "Al148 1.86", "H170": "O171 1.00", "O171": "H173 0.99, H170 1.00, H172 1.04", "H172": "O171 1.04"}, "bader_charges_e": {"O135": -1.65, "Al148": 2.49, "F169": -0.83, "H170": 0.68, "O171": -1.31, "H172": 0.72, "sum over the atoms from the gas": -0.03}, "gap_eV": {"r²SCAN+rVV10": 5.87, "HSE06-D3(BJ)": 6.77}, "dipole_e_Å": 0.59}, {"state": "the saddle", "is": "a saddle", "energy_eV": -1.16, "lengths_Å": {"Al148–F169": 1.79, "O171–H170": 0.98, "O135–H172": 1.98, "F169–H170": 3.06, "O171–H172": 1.0, "Al148–O135": 1.8}, "angles_deg": {"H170–F169–Al148": 103, "O135–Al148–F169": 89, "F169–H170–O171": 59, "H172–O171–H170": 107, "O171–H172–O135": 138, "Al148–O135–H172": 80}, "imaginary_wavenumber_per_cm": 391, "stiff_vibrations_per_cm": [1442, 1720, 2444, 3215, 3473, 3528], "bonded_neighbours_Å": {"O135": "Al148 1.80, Al120 1.81, Al113 1.91", "Al148": "O133 1.75, O135 1.80, O143 1.96, F169 1.79, Cl166 2.31", "F169": "Al148 1.79", "H170": "O171 0.98", "O171": "H170 0.98, H172 1.00, H173 1.05", "H172": "O171 1.00"}, "bader_charges_e": {"O135": -1.64, "Al148": 2.49, "F169": -0.84, "H170": 0.7, "O171": -1.31, "H172": 0.69}, "gap_eV": {"r²SCAN+rVV10": 5.89, "HSE06-D3(BJ)": 6.77}, "dipole_e_Å": 0.52}, {"state": "the path's end", "is": "a minimum", "energy_eV": -1.73, "lengths_Å": {"Al148–F169": 1.76, "O171–H170": 0.97, "O135–H172": 0.99, "F169–H170": 3.17, "O171–H172": 1.68, "Al148–O135": 1.96}, "stiff_vibrations_per_cm": [1590, 3194, 3345, 3601, 3691], "bonded_neighbours_Å": {"O135": "H172 0.99, Al120 1.89, Al148 1.96, Al113 2.06", "Al148": "O133 1.74, O135 1.96, O143 2.02, F169 1.76, Cl166 2.17", "F169": "Al148 1.76", "H170": "O171 0.97", "O171": "H170 0.97, H173 0.97", "H172": "O135 0.99"}, "bader_charges_e": {"O135": -1.55, "Al148": 2.49, "F169": -0.83, "H170": 0.67, "O171": -1.31, "H172": 0.68}, "gap_eV": {"r²SCAN+rVV10": 5.92, "HSE06-D3(BJ)": 6.81}, "dipole_e_Å": 0.21}, {"state": "the surface after the step", "is": "a minimum", "lengths_Å": {"Al148–F169": 1.76, "O135–H172": 0.97, "Al148–O135": 1.97}, "stiff_vibrations_per_cm": [3307, 3617], "bonded_neighbours_Å": {"O135": "H172 0.97, Al120 1.91, Al148 1.97, Al113 2.10", "Al148": "O133 1.74, O135 1.97, O143 2.03, F169 1.76, Cl166 2.15", "F169": "Al148 1.76", "H172": "O135 0.97"}, "bader_charges_e": {"O135": -1.5, "Al148": 2.48, "F169": -0.83, "H172": 0.64}, "gap_eV": {"r²SCAN+rVV10": 5.83, "HSE06-D3(BJ)": 6.72}, "band_edges_from_the_vacuum_eV": {"r²SCAN+rVV10": {"highest_filled": -8.73, "lowest_empty": -2.9}, "HSE06-D3(BJ)": {"highest_filled": -9.39, "lowest_empty": -2.67}}, "dipole_e_Å": -0.08}, {"state": "the leaving gas", "is": "a molecule of H₂O", "lengths_Å": {"O171–H170": 0.96}, "stiff_vibrations_per_cm": [1631, 3779, 3882], "bonded_neighbours_Å": {"H170": "O171 0.96", "O171": "H170 0.96, H173 0.96"}, "bader_charges_e": {"H170": 0.61, "O171": -1.23}, "homo_lumo_gap_eV": {"r²SCAN+rVV10": 7.19, "HSE06-D3(BJ)": 7.95}}]}, "structures": {"about": "Positions in Å of the reacting groups and the atoms that hold them, with the vacuum along +z. The minima and saddles are r²SCAN+rVV10's. The slab is periodic in its plane, so two bonded atoms may be printed a cell apart.", "the path's start": "Al113 -1.85 2.08 14.00; Al120 -0.86 4.58 14.33; O133 -3.82 5.71 15.18; O135 -2.00 3.52 15.21; O143 -4.80 3.11 15.23; Al148 -3.39 4.23 16.06; Cl166 -4.16 3.25 17.94; F169 -2.35 5.24 17.22; H170 -0.66 3.47 18.76; O171 -1.48 3.95 19.07; H172 -1.74 4.64 18.33; H173 -2.25 3.33 19.03", "the saddle": "Al113 -1.85 2.08 14.01; Al120 -0.87 4.58 14.34; O133 -3.84 5.74 15.16; O135 -2.02 3.51 15.25; O143 -4.79 3.12 15.23; Al148 -3.44 4.29 16.04; Cl166 -4.34 3.40 17.98; F169 -2.32 5.11 17.18; H170 -0.90 2.76 18.53; O171 -1.62 2.62 17.88; H172 -1.51 3.29 17.15; H173 -2.61 2.79 18.20", "the path's end": "Al113 -1.84 2.02 13.94; Al120 -0.85 4.63 14.32; O133 -3.86 5.77 15.17; O135 -2.06 3.55 15.30; O143 -4.79 3.13 15.23; Al148 -3.57 4.41 16.21; Cl166 -4.65 3.69 17.95; F169 -2.33 5.18 17.19; H170 -0.94 2.54 18.24; O171 -1.55 2.23 17.54; H172 -1.71 3.16 16.15; H173 -2.28 1.75 17.96"}, "notes_on_the_results": {"doubts": ["At the path's start F169–H170 parted already. No saddle was located for that, and one may lie higher.", "One of the potential's lowest adsorbed complexes reacted as DFT relaxed it, by this step or another, so there may be a way with no barrier."]}, "run_times": ["search for the step's paths with the learned potential PET-MAD and D3(BJ) (173 atoms): 8,250 s on 16 vCPUs (AMD EPYC).", "starts for a second search with the learned potential PET-MAD and D3(BJ) (173 atoms): 463 s on 8 vCPUs (AMD EPYC).", "searches for saddles and their ends with a learned potential, and not DFT (173 atoms): 228 s on one shared H100.", "single points on a second search's paths with the learned potential PET-MAD and D3(BJ) (173 atoms): 294 s on 4 vCPUs (Intel Xeon).", "r²SCAN+rVV10 relaxation in VASP, with the learned potential PET-MAD choosing the steps, 14 runs (168 to 173 atoms): 602 to 4,772 s each on 32 vCPUs (AMD EPYC, Intel Xeon).", "r²SCAN+rVV10 single point in VASP, after a rough start in RPBE, 17 runs (168 to 173 atoms): 311 to 540 s each on 32 vCPUs (AMD EPYC, Intel Xeon).", "r²SCAN+rVV10 relaxation of a molecule in VASP, with the learned potential PET-MAD choosing the steps, 3 runs (2 to 3 atoms): 79 to 112 s each on 8 vCPUs (AMD EPYC, Intel Xeon).", "r²SCAN+rVV10 single point of a molecule in VASP, after a rough start in RPBE, 3 runs (2 to 3 atoms): 91 to 120 s each on 8 vCPUs (AMD EPYC, Intel Xeon).", "r²SCAN+rVV10 search for saddles and their ends in VASP, with the learned potential PET-MAD choosing the steps (173 atoms): 14,954 s on 32 vCPUs (AMD EPYC).", "search for the lowest product with the learned potential PET-MAD and D3(BJ), 2 runs (170 to 173 atoms): 565 to 982 s each on 16 vCPUs (AMD EPYC, Intel Xeon).", "first guesses at the step's saddles with the learned potential PET-MAD and D3(BJ) (170 atoms): 542 s on 16 vCPUs (AMD EPYC).", "relaxations with a learned potential, and not DFT (170 atoms): 33 s on one shared H100.", "checks of the proposed structures with the learned potential PET-MAD and D3(BJ) (170 atoms): 49 s on 8 vCPUs (AMD EPYC).", "rev-vdW-DF2 single point in VASP, after a rough start in RPBE, 7 runs (168 to 173 atoms): 212 to 446 s each on 16 vCPUs (AMD EPYC, Intel Xeon).", "RPBE single point in VASP, after a rough start in RPBE, 7 runs (168 to 173 atoms): 292 to 413 s each on 16 vCPUs (AMD EPYC, Intel Xeon).", "HSE06-D3(BJ) single point in VASP, after a rough start in RPBE, 7 runs (168 to 173 atoms): 610 to 1,055 s each on 32 vCPUs (AMD EPYC, Intel Xeon).", "rev-vdW-DF2 single point of a molecule in VASP, after a rough start in RPBE, 3 runs (2 to 3 atoms): 30 to 38 s each on 8 vCPUs (AMD EPYC, Intel Xeon).", "RPBE single point of a molecule in VASP, after a rough start in RPBE, 3 runs (2 to 3 atoms): 18 to 20 s each on 8 vCPUs (AMD EPYC, Intel Xeon).", "HSE06-D3(BJ) single point of a molecule in VASP, after a rough start in RPBE, 3 runs (2 to 3 atoms): 20 to 30 s each on 8 vCPUs (AMD EPYC, Intel Xeon).", "r²SCAN+rVV10 force constants by finite differences in VASP, 6 runs (168 to 173 atoms): 4,672 to 16,123 s each on 32 vCPUs (AMD EPYC, Intel Xeon).", "r²SCAN+rVV10 force constants by finite differences in VASP, 3 runs (2 to 3 atoms): 263 to 425 s each on 8 vCPUs (AMD EPYC, Intel Xeon)."]}